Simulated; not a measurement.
{"formula": "TiRhSi", "space_group": "Pnma", "property": "optical response and colour of a metal", "method": {"name": "r²SCAN", "program": "dft", "known_error": "In our tests on 21 metals, its reflectance near 633 nm missed the measured one by 4 percentage points in the median, but by 19 to 28 in copper, TiN and AuAl₂, and in an earlier test by 38 in VN."}, "notes": ["The spectrum is that of independent particles, without local fields or spin–orbit coupling. The free electrons' damping isn't calculated, but taken as 0.1 eV. The transitions between bands are smeared by 0.1 eV, and their lifetimes, which would smooth peaks and dips, are left out.", "A reflectance is a flat surface's at normal incidence, and the colour is that of its mirror reflection in daylight. They and ε are means over polarisations. The film is free-standing and has that mean ε, and the sunlight is AM1.5G. The sphere is far smaller than the wavelength, and a value for a range is a mean over photon energy.", "The lowest plasmon is taken as the first energy at which ε₁ rises through zero with an ε₂ under 2, or under 5 if that zero is sharp. The strongest peak of energy loss can lie far higher. Over 8 eV ε₁ often grazes zero, so the plasmon can be many eV wide, and another zero could have counted. Its energy hasn't been tested against measurement."], "caution": "The crystal's structure or ground state is in some doubt; see the notes after the results.", "structure": {"cell": {"a": 6.258, "b": 3.804, "c": 7.222}, "sites": [["Ti", "4c", 0.0238, 0.25, 0.1839], ["Rh", "4c", 0.1515, 0.25, 0.5648], ["Si", "4c", 0.269, 0.25, 0.8797]], "relaxed_in": "r²SCAN", "starting_structure": "a calculated one from the Materials Project"}, "values": {"unscreened_plasma_energy_of_free_electrons_eV": 2.67, "least_unscreened_plasma_energy_over_polarisations_eV": 2.25, "polarisation_of_plasmon_and_onset": "along c", "lowest_plasmon_eV": 20.05, "interband_onset_eV": null, "reflectance_percent": {"450 nm": 52, "550 nm": 54, "633 nm": 56, "650 nm": 56}, "permittivity_at_633_nm": {"ε1": 2.5, "ε2": 26}, "interband_ε2": {"0.5 eV": 20, "0.75 eV": 27, "1 eV": 35, "1.25 eV": 34, "1.5 eV": 31, "2 eV": 25, "3 eV": 14, "5 eV": 10}, "colour_CIELAB": {"L*": 78, "a*": 1, "b*": 2, "C*": 2}, "sunlight_absorbed_by_an_opaque_piece_percent": 45, "daylight_through_a_10_nm_film_percent": 20, "width_of_hyperbolic_range_eV": 0.0, "absorption_of_a_small_sphere_in_water_um2_per_um3": {"400 to 700 nm": 13, "700 to 1350 nm": 3.7}, "mean_interband_ε2_from_800_to_2500_nm": 30}, "ground_state": {"method": "r²SCAN", "program": "dft", "energy_above_hull_meV_per_atom": 0, "magnetic_order": "none"}, "notes_on_the_results": {"notes": ["The free electrons' plasma energy is 2.67 eV (2.2 along a, 2.8 along b and 3.0 along c). The plasmon is given for light polarised along c, where the crystal conducts best. That polarisation's ε₁ first rises through zero at 0.59 eV, but with an ε₂ of 21 that is too damped to count as a plasmon. The lowest zero that is sharp, or has little loss, is the plasmon at 20.05 eV. By axis, the lowest plasmons are: 7.25 eV (a zero at 0.44 eV is too damped) along a, none under 8 eV (a zero at 0.47 eV is too damped) along b and none under 8 eV (a zero at 0.59 eV is too damped) along c.", "Up to 8 eV, the mean ε₂ of the transitions between bands has a local peak of 35 at 1.3 eV. For light polarised along c, the ε₂ of the transitions between bands is already over 1 at 0.3 eV, the lowest energy that is looked at, so no onset is given. A clear window, in which it stays under 1 just above the plasmon, is looked for only where the plasmon lies under 5 eV.", "At 633 nm, depending on the polarisation, it reflects 55% along a, 53% along b and 60% along c, a contrast of 6 points by the unrounded values.", "The absorption of a small sphere of it in water has no strong, clear peak between 0.5 and 5 eV, but rises to 47 μm² per μm³ by 5 eV. The sphere's plasmon needs ε₁ near −3.5 and a small ε₂.", "From 3.00 eV to 3.79 eV, ε₁ is negative for one polarisation and positive for another, and that is the widest of several such stretches. But to count as hyperbolic it has to be larger in size than ε₂ in both, and no such range is 0.05 eV wide. Within that stretch it comes nearest at 3.62 eV, where ε is 0.01 + 12i along a, 2.3 + 13i along b and −2.3 + 14i along c.", "The remaining notes are on the crystal's structure and ground state.", "Learned potentials relaxed some other structures of this formula and put them higher, and DFT didn't calculate them, so one may still be lower."]}, "run_times": {"this_property": ["r²SCAN single point with independent-particle optics (12 atoms, 360 k-points, 94 empty bands): 19 min on 4 vCPUs (AMD EPYC)."]}}